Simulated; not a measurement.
{"formula": "IrTe2", "space_group": "P-3m1", "property": "optical response and colour of a metal", "method": {"name": "r²SCAN+rVV10", "program": "dft", "known_error": "In our tests on 21 metals, its reflectance near 633 nm missed the measured one by 4 percentage points in the median, but by 19 to 28 in copper, TiN and AuAl₂, and in an earlier test by 38 in VN."}, "notes": ["The spectrum is that of independent particles, without local fields or spin–orbit coupling. The free electrons' damping isn't calculated, but taken as 0.1 eV. The transitions between bands are smeared by 0.1 eV, and their lifetimes, which would smooth peaks and dips, are left out.", "A reflectance is a flat surface's at normal incidence, and the colour is that of its mirror reflection in daylight. They and ε are means over polarisations. The film is free-standing and has that mean ε, and the sunlight is AM1.5G. The sphere is far smaller than the wavelength, and a value for a range is a mean over photon energy. The dip is the lowest clear local minimum from 390 to 750 nm, and its place is only rough.", "Local fields would change ε most for light polarised perpendicular to its layers.", "The lowest plasmon is taken as the first energy at which ε₁ rises through zero with an ε₂ under 2, or under 5 if that zero is sharp. The strongest peak of energy loss can lie far higher. Over 8 eV ε₁ often grazes zero, so the plasmon can be many eV wide, and another zero could have counted. Its energy hasn't been tested against measurement.", "The remaining notes are on the crystal's structure and ground state.", "A real form can lie above another if it is made at high pressure or temperature. DFT can also misrank two forms, as r²SCAN puts rutile above anatase, and hcp Co above bcc."], "structure": {"cell": {"a": 3.942, "c": 5.427}, "sites": [["Ir", "1a", 0, 0, 0], ["Te", "2d", "1/3", "2/3", 0.2519]], "relaxed_in": "r²SCAN+rVV10", "starting_structure": "a calculated one from the Materials Project"}, "values": {"unscreened_plasma_energy_of_free_electrons_eV": 5.02, "least_unscreened_plasma_energy_over_polarisations_eV": 3.98, "polarisation_of_plasmon_and_onset": "across c", "lowest_plasmon_eV": 8.69, "interband_onset_eV": null, "reflectance_percent": {"450 nm": 49, "550 nm": 44, "633 nm": 44, "650 nm": 45}, "permittivity_at_633_nm": {"ε1": 3.2, "ε2": 13}, "dip_in_reflectance": {"wavelength_nm": 590, "reflectance_percent": 42}, "interband_ε2": {"0.5 eV": 30, "0.75 eV": 25, "1 eV": 27, "1.25 eV": 19, "1.5 eV": 11, "2 eV": 12, "3 eV": 14, "5 eV": 9.1}, "colour_CIELAB": {"L*": 72, "a*": 1, "b*": -6, "C*": 6}, "sunlight_absorbed_by_an_opaque_piece_percent": 46, "daylight_through_a_10_nm_film_percent": 30, "width_of_hyperbolic_range_eV": 0.0, "absorption_of_a_small_sphere_in_water_um2_per_um3": {"400 to 700 nm": 14, "700 to 1350 nm": 7.8}, "mean_interband_ε2_from_800_to_2500_nm": 22}, "measured": ["The measured plasma energy is about 4.84 eV, in the basal plane, at 300 K, by optical reflectance, on a single crystal (Fang et al., arXiv:1203.4061, 2012).", "Measured: plasma energy 4.84 eV (single crystal, in the basal plane, 300 K, reflectance)."], "ground_state": {"method": "r²SCAN+rVV10", "program": "dft", "energy_above_hull_meV_per_atom": 37, "magnetic_order": "none"}, "notes_on_the_results": {"notes": ["The free electrons' plasma energy is 5.02 eV (5.5 across c and 4.0 along c). The plasmon is given for light polarised across c, where the crystal conducts best. That polarisation's ε₁ first rises through zero at 1.93 eV, but with an ε₂ of 14 that is too damped to count as a plasmon. The lowest zero that is sharp, or has little loss, is the plasmon at 8.69 eV.", "Up to 8 eV, the mean ε₂ of the transitions between bands has local peaks of 33 at 0.4 eV, 17 at 2.6 eV and 11 at 5.2 eV. For light polarised across c, the ε₂ of the transitions between bands is already over 1 at 0.3 eV, the lowest energy that is looked at, so no onset is given. A clear window, in which it stays under 1 just above the plasmon, is looked for only where the plasmon lies under 5 eV.", "At 633 nm, depending on the polarisation, it reflects 47% across c and 40% along c, a contrast of 7 points.", "The absorption of a small sphere of it in water has no strong, clear peak between 0.5 and 5 eV, but rises to 45 μm² per μm³ by 5 eV. The sphere's plasmon needs ε₁ near −3.5 and a small ε₂.", "From 2.64 eV to 4.73 eV, ε₁ is negative for one polarisation and positive for another, and that is the widest of several such stretches. But to count as hyperbolic it has to be larger in size than ε₂ in both, and no such range is 0.05 eV wide. Within that stretch it comes nearest at 4.04 eV, where ε is −2.7 + 8.1i across c and 2.1 + 6.2i along c.", "The remaining notes are on the crystal's structure and ground state.", "The crystal lies 37 meV per atom above another structure of this formula, one from the Materials Project in space group C2/m."]}, "run_times": {"this_property": ["r²SCAN+rVV10 single point with independent-particle optics (3 atoms, 972 k-points, 27 empty bands): 1.7 min on 4 vCPUs (AMD EPYC)."]}}